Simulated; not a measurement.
{"formula": "NbO2", "space_group": "I4_1/a", "property": "point defect", "of": {"defect": "O vacancy", "site": ["O", "16f", 0.1094, 0.3851, 0.4868]}, "method": {"name": "HSE06 supercell at one k-point, with the atoms held where r²SCAN left them after a search in PBEsol, and corrected for its size", "program": "VASP 6.6.1, with our DFT code for the band gap and the permittivities, and pydefect 0.10.1 for the correction", "known_error": "Seven anion vacancies' levels were 0.5 eV from measured ones on average."}, "notes": ["Charges from +2 to −2 were calculated, in a supercell of 72 atoms whose images lie 9.7 Å apart. There, at one mean-value k-point, away from Γ, VASP relaxed eleven defect structures with PBEsol, and then, with r²SCAN, the best at each charge that the defect held. A relaxation stops, often at its first step in the second functional, once it is predicted to gain under 4 meV more in the first or 8 meV in the second, and that gain is counted. One that runs out of steps may have up to 50 meV left. The size correction (after Kumagai and Oba) uses a static permittivity of 21 to 32 by axis. Of two sites it is on the one that is lowest at a charge of 0, by 0.11 eV in PBEsol. Its other charges were started only there, and on another site its levels may differ.", "The remaining notes are on the crystal's structure and ground state.", "A crystal with this formula and space group has been made, but this one began from another, predicted structure, and needn't have the same arrangement of atoms."], "caution": "Some of these results are doubtful; see the notes after them.", "values": {"host_band_gap_eV": 1.28, "stable_charges": null, "transition_levels": [{"charges": "+2/0", "above_valence_band_eV": null, "below_conduction_band_eV": null}]}, "structure": {"origin_choice": 2, "cell": {"a": 9.688, "c": 5.991}, "sites": [["Nb", "16f", 0.0115, 0.0078, 0.2767], ["O", "16f", 0.1027, 0.4012, 0.0078], ["O", "16f", 0.1094, 0.3851, 0.4868]], "relaxed_in": "r²SCAN", "starting_structure": "a calculated one from the Open Quantum Materials Database"}, "ground_state": {"method": "r²SCAN", "program": "our DFT code", "energy_above_hull_meV_per_atom": 0, "magnetic_order": "none"}, "notes_on_the_results": {"notes": ["VASP then ran HSE06 on two of the defect's structures and on the perfect cell, with the atoms held. Those are the states that were stable in r²SCAN or might become so, and the hybrid hasn't tested any other charge. The valence-band top is the perfect cell's highest level, moved by r²SCAN's step from its k-point to the true top, and the gap of 1.3 eV is HSE06's by our DFT code.", "The study in r²SCAN has these doubts. At a charge of +2, but for the move of the valence-band top to HSE06's, holes are bound hardly more deeply than in the perfect crystal, if at all, and may lie on the host. So that charge isn't counted. Whether a charge more positive than 0 is stable isn't known, since that turns on an energy that this method can't give. The hybrid ran only on its structures, so a level beside a charge of +2 isn't settled here either.", "As the Fermi level rises through the gap, the defect's charge seems to go from +2 to 0. (+2/0) isn't settled: at a charge of +1, its electron might trap itself in so polar a crystal, and no distortion that would trap it was calculated. Whatever that state's energy, the charges +2 and 0 cross 0.68 eV above the valence-band top and 0.60 eV below the conduction-band bottom. The charge of 0 may not be stable at all, since the state at a charge of +1 may lie lower. No negative state was found to be stable in the gap.", "Counting from the valence-band top, the study from r²SCAN's energies, in the same gap, has (+2/0) unsettled at 0.72 eV. Not all of that study's levels are settled.", "At a charge of 0, its 3 nearest Nb (at first 2.01 to 2.08 Å away) move about 0.1 Å inwards. At a charge of +2, its 3 nearest Nb (at first 2.01 to 2.08 Å away) move about 0.15 Å inwards.", "The remaining notes are on the crystal's structure and ground state.", "At its size, the gap in r²SCAN is typically 20 to 40% too narrow, by our tests, and can be under half the real one."]}, "run_times": {"this_property": ["Our DFT code, r²SCAN single point (24 atoms, 32 k-points): 9 s on 4 vCPUs (AMD EPYC).", "Our DFT code, HSE06 single point with band energies (24 atoms, 81 k-points, bands at 2 k-points): 2.3 min on 16 vCPUs (AMD EPYC).", "Our DFT code, r²SCAN single point with band energies (24 atoms, 81 k-points, bands at 4 k-points): 13 s on 4 vCPUs (AMD EPYC).", "Our DFT code, r²SCAN DFPT Γ-point phonons, permittivity and Born charges with their ground state (24 atoms, 160 k-points, further k-points of its own for the field's response): 1.9 min on 16 vCPUs (AMD EPYC).", "pydefect, finite-size charge corrections, 12 runs: 2 to 3 s each on 4 vCPUs (AMD EPYC), summing to 31 s.", "Its runs, timed or not, include those on the perfect crystal, and the semilocal search for the defect's structures."]}}